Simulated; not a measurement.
{"formula": "KUO2(CO3)", "space_group": "P6_3/mmc", "property": "relaxed structure and formation energy", "method": {"name": "r²SCAN+U (U = 1 eV on uranium)", "program": "dft", "known_error": "On oxides and halides of Ce and uranium in our tests, it missed measured formation enthalpies by 0.04 eV per atom on average."}, "notes": ["A learned potential took the relaxation's first steps, and DFT finished it. No distortion of lower symmetry was looked for, except any that an order of spins or orbitals brings, so the crystal may be unstable against one.", "The values with spin–orbit coupling rest on a further run, with no atom moved and the spins started along c. All the others leave it out.", "The hull is built from a list of measured and predicted phases of these elements, in the same method. Most of those were relaxed by a learned potential and then loosely by DFT, which in a few left the potential's cell as it was.", "The energies of the metals with a U, and of O₂, F₂ and Cl₂, each have a shift that is fitted to measured formation enthalpies.", "A label such as O1 counts that element's sites, in the structure's order.", "Our list of phases has no other structure of this formula, so none was compared.", "The moments on uranium are the spins alone, without the orbital moment, which opposes the spin and is usually as large or larger. The real moments on uranium, and their order, may be quite different, or they may vanish.", "Uranium has no stable isotope, so this crystal is radioactive.", "Its gap is called direct or indirect in the zone of the magnetic cell, which is twice as large as the crystal's primitive cell and folds its bands.", "The formation energy isn't corrected for spin–orbit coupling.", "In our tests on UO₂, CeO₂ and CeF₃, the gap in r²SCAN+U was about 1 to 3 eV too narrow (against the measured gaps in Chen and Kaltsoyannis, J. Phys. Chem. C 126, 11426, 2022; Lukens et al., Chemical Science, 2023; and Itoh et al., Journal of Luminescence, 2009).", "With spin–orbit coupling a gap in r²SCAN+U is usually too narrow, so it needn't be nearer the real one than the gap without.", "r²SCAN+U can choose the wrong magnetic order, or give one to a crystal that really has none."], "caution": "Some of these results are doubtful; see the notes after them.", "values": {"formation_energy_eV_per_atom": -2.58, "energy_above_hull_meV_per_atom": 7, "band_gap_eV": 1.9, "gap_is_direct": true, "least_direct_gap_eV": 1.9, "density_g_per_cm3": 5.3, "volume_Å3_per_atom": 14.46, "magnetic_order": "antiferromagnetic", "kind_of_order_is_decided_in_this_method": true, "net_moment_μB_per_formula_unit": 0.0, "band_gap_with_spin_orbit_eV": 1.56, "dimensions_of_bonding": 3, "is_polar": false, "nearest_neighbours_Å": {"C–O": 1.28, "U–O": 1.83, "K–O": 3.04}, "neighbours": {"K": "12 O (6 at 3.04 and 6 at 3.05 Å) [KO₁₂ icosahedron]", "U": "8 O (2 at 1.83 and 6 at 2.57 Å, the nearest two 180° apart) [distorted UO₈ hexagonal bipyramid]", "C": "3 O at 1.28 Å", "O1": "1 U at 1.83 Å and 3 K at 3.04 Å", "O2": "1 C at 1.28 Å, 2 U at 2.57 Å and 2 K at 3.05 Å"}, "shortest_distances_of_other_pairs_Å": {"K–U": 3.9}, "lowest_mixture_of_other_formulas": [{"formula": "K4UO2(CO3)3", "space_group": "C2/c", "share_of_atoms": 0.594, "formation_energy_eV_per_atom": -2.262, "structure_is_from": "the Materials Project"}, {"formula": "U2O5", "space_group": "C2/c", "share_of_atoms": 0.219, "formation_energy_eV_per_atom": -3.477, "structure_is_by_analogy": true}, {"formula": "CO2", "space_group": "Pa-3", "share_of_atoms": 0.094, "formation_energy_eV_per_atom": -1.463, "structure_is_from": "the Materials Project"}, {"formula": "UO2", "space_group": "Cmce", "share_of_atoms": 0.094, "formation_energy_eV_per_atom": -3.696, "structure_is_from": "our own calculations"}], "energy_above_that_mixture_meV_per_atom": 7}, "structure": {"cell": {"a": 5.123, "c": 10.176}, "sites": [["K", "2a", 0, 0, 0], ["U", "2c", "1/3", "2/3", 0.25], ["C", "2d", "1/3", "2/3", 0.75], ["O", "4f", "1/3", "2/3", 0.07], ["O", "6h", 0.8114, 0.6228, 0.25]], "relaxed_in": "r²SCAN+U (U = 1 eV on uranium)", "before_relaxation": {"source": "a guess, made by putting other elements into another crystal's structure, and relaxing or resizing it with learned potentials", "space_group": "P6_3/mmc", "cell": {"a": 5.152, "c": 10.609}, "sites": [["K", "2a", 0, 0, 0], ["U", "2c", "1/3", "2/3", 0.25], ["C", "2d", "1/3", "2/3", 0.75], ["O", "4f", "1/3", "2/3", 0.0757], ["O", "6h", 0.811, 0.622, 0.25]]}}, "notes_on_the_results": {"notes": ["The lowest orders that were compared lie within 1 meV per magnetic atom of each other, so in this method the crystal would order only below about 10 K, if at all, unless other pairs of spins couple more strongly.", "Through its 8 O, U shares edges with 3 C, and corners with 6 U. Through its 3 O, C shares edges with 3 U. That count leaves out K.", "The formation energy is relative to bcc K, uranium's fitted energy, graphite and O₂'s fitted energy.", "The relaxed crystal is itself among the listed phases, one built by analogy with a form of KPuCO₅.", "An order of the f orbitals strains the crystal by up to 0.4% and shifts atoms by up to 0.01 Å, which is averaged out in the structure that is given.", "Occupations of the f shells' natural orbitals, out of 1 for each spin, with U = 1 eV on uranium: U, majority 1.00, 0.53, 0.20 × 2, 0.06, 0.01 × 2 and minority 0.48, 0.18 × 2, 0.06, 0.01 × 3. These 5f orbitals are found without spin–orbit coupling, which would mix them, so the real states are combinations of them.", "The electrons with a U may settle in several states, and this is the lowest that a search found in this cell. The orbitals with a U have less symmetry than the starting structure, and the atoms were free to follow."]}, "run_times": {"relaxation_and_ground_state": ["The learned potential PET-OMat, first guess at the structure, which DFT may not use (16 atoms): 7 s on 4 vCPUs (Intel Xeon).", "r²SCAN+U single point, 14 runs: from 23 s (16 atoms, 48 k-points, light settings) to 59 s (32 atoms, 24 k-points, spin-polarised, light settings) on 4 vCPUs (Intel Xeon), summing to 9.7 min.", "r²SCAN+U single point, 6 runs (32 atoms, spin-polarised): from 13 s (24 k-points, light settings) to 2.8 min (96 k-points) on 16 vCPUs (Intel Xeon), summing to 4.8 min.", "r²SCAN+U search for the lowest filling of the orbitals, 3 runs (spin-polarised, light settings): from 29 s (32 atoms, 9 k-points) to 3.1 min (16 atoms, 18 k-points) on 4 vCPUs (Intel Xeon), summing to 4.5 min.", "r²SCAN+U relaxation, 5 runs (16 atoms, spin-polarised): from 42 s (192 k-points, 2 steps) to 1.7 min (75 k-points, 7 steps) on 16 vCPUs (Intel Xeon), summing to 5.7 min.", "r²SCAN+U single point with band energies, 3 runs (32 atoms, spin-polarised): from 26 s (15 k-points, bands at 13 k-points) to 1.8 min (96 k-points, bands at 76 k-points) on 16 vCPUs (Intel Xeon), summing to 3.5 min.", "r²SCAN+U+SOC single point with band energies, 2 runs (32 atoms, 15 k-points): 6.2 min (bands at 13 k-points) and 56 min (with a search for the band edges over many further k-points) on 16 vCPUs (Intel Xeon).", "Together these used 21 vCPU-hours."]}}